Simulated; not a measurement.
{"formula": "K3SmSi2O7", "space_group": "P6_3/mcm", "property": "elastic stiffness", "method": {"name": "r²SCAN, from the stresses under strains of about 1% with the atoms relaxed, at 0 K", "program": "our DFT code", "known_error": "In our tests of r²SCAN on semiconductors and insulators without moments, the bulk modulus was typically 6% from the measured one (167 crystals), and the shear modulus 4%, mostly too high (57)."}, "notes": ["The constants are the independent ones, in Voigt's notation, with x along a and y in the plane of a and b.", "The first three moduli are a polycrystal's, as Hill's means of Reuss's and Voigt's bounds, and they give the sound speeds and the Debye temperature. The hydrostatic bulk modulus is a single crystal's, in the limit of zero pressure. The minimum conductivity is Cahill's estimate of what vibrations alone would carry in the same solid fully disordered, at high temperature, and isn't the crystal's.", "An elastically stable crystal can still have unstable vibrations.", "With 4f held in the core, any softening from those electrons' order or their response to a strain is left out. In our tests on 19 such crystals of trivalent lanthanides, eight of them elements, the bulk modulus was typically 4% from the measured one.", "The remaining notes are on the crystal's structure and ground state.", "Sm is calculated as trivalent, with its 4f electrons held in the core, so their moment and levels are left out. Its PAW file is pslibrary's, regenerated with an added f projector that was set by agreement with VASP.", "Sm's empty 4f level may really lie below the conduction band, and narrow the gap.", "The gap in r²SCAN is usually too narrow, unless a real 4f level lies inside it."], "caution": "The crystal's structure or ground state is in some doubt; see the notes after the results.", "values": {"bulk_modulus_GPa": 90.0, "shear_modulus_GPa": 43.3, "young_modulus_GPa": 112, "poisson_ratio": 0.29, "elastically_stable": true, "elastic_constants_GPa": {"C11": 142, "C12": 66.5, "C13": 56.7, "C33": 166, "C44": 44.9}, "density_g_per_cm3": 3.46, "hydrostatic_bulk_modulus_GPa": 89.9, "bulk_modulus_bounds_GPa": [89.9, 90.0], "shear_modulus_bounds_GPa": [43.0, 43.6], "universal_anisotropy_index": 0.07, "bulk_over_shear_modulus": 2.08, "young_moduli_along_x_y_z_GPa": [105, 105, 135], "linear_compressibilities_along_x_y_z_per_TPa": [3.87, 3.87, 3.39], "longitudinal_sound_speed_km_per_s": 6.53, "transverse_sound_speed_km_per_s": 3.54, "mean_sound_speed_km_per_s": 3.95, "debye_temperature_K": 465, "minimum_lattice_thermal_conductivity_W_per_m_K": 1.2}, "structure": {"cell": {"a": 9.992, "c": 14.511}, "sites": [["K", "2b", 0, 0, 0], ["K", "4c", "1/3", "2/3", 0.25], ["K", "12k", 0.3309, 0, 0.0888], ["Sm", "2a", 0, 0, 0.25], ["Sm", "4d", "1/3", "2/3", 0], ["Si", "12k", 0.3406, 0, 0.6435], ["O", "6g", 0.5969, 0, 0.25], ["O", "12k", 0.1783, 0, 0.6455], ["O", "24l", 0.1536, 0.4751, 0.5936]], "relaxed_in": "r²SCAN", "starting_structure": "a calculated one from the Materials Project"}, "ground_state": {"method": "r²SCAN", "program": "our DFT code", "energy_above_hull_meV_per_atom": 0, "magnetic_order_without_4f_moments": "none"}, "notes_on_the_results": {"notes": ["The remaining notes are on the crystal's structure and ground state.", "Learned potentials relaxed some other structures of this formula and put them higher, and DFT didn't calculate them, so one may still be lower."]}, "run_times": {"this_property": ["Our DFT code, r²SCAN relaxation in a fixed cell for the elastic constants, 5 runs (78 atoms, 18 k-points): from 24 s (5 steps) to 2.2 min (7 steps) on 16 vCPUs, summing to 6.0 min."]}}